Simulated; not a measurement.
{"formula": "Tl2PuSnS4", "space_group": "P2/m", "property": "magnetic ground state among collinear orders", "method": {"name": "r²SCAN+rVV10", "program": "dft", "known_error": "On compounds of Ce, Yb and the actinides in our tests, it told rightly whether a magnet has a net moment or is an antiferromagnet in 29 of 41, and gave moments to 30 of 43 that have no magnetic order."}, "notes": ["The moments are spins alone, and a site's is that within a sphere whose radius is about 0.4 of its atom's shortest bond.", "A label such as S2 counts that element's sites, in the structure's order.", "The values with spin–orbit coupling rest on a further run, with no atom moved and the spins started along c. All the others leave it out. A small change in an actinide's spin doesn't show that the coupling matters little.", "A partly filled 5f shell has several states in r²SCAN, and a calculation can end in one that is up to 0.1 eV per atom above the lowest, with another gap and another ranking of the magnetic orders.", "The moments on plutonium are the spins alone, without the orbital moment, which opposes the spin and is usually as large or larger. The real moments on plutonium, and their order, may be quite different, or they may vanish. With five 5f electrons plutonium's real moment is about 1 μB at most, and with six it is zero, so a larger spin here doesn't mean a larger real moment.", "r²SCAN puts the filled 5f levels of plutonium too high and the empty ones too low, which can close a gap.", "r²SCAN+rVV10 can give a metal moments that are too large, or that the real one lacks, and can choose the wrong order."], "caution": "Some of these results are doubtful; see the notes after them.", "structure": {"cell": {"a": 7.138, "b": 4.053, "c": 7.618, "beta": 107.59}, "sites": [["Tl", "1a", 0, 0, 0], ["Tl", "1e", 0.5, 0.5, 0], ["Pu", "1f", 0, 0.5, 0.5], ["Sn", "1g", 0.5, 0, 0.5], ["S", "2m", 0.2264, 0, 0.6998], ["S", "2n", 0.2523, 0.5, 0.2978]], "relaxed_in": "r²SCAN+rVV10", "starting_structure": "a calculated one from the Alexandria database"}, "values": {"magnetic_order": "antiferromagnetic", "kind_of_order_is_decided_in_this_method": true, "net_moment_μB_per_formula_unit": 0.0, "site_moments_μB": {"Pu": [4.3, -4.3], "S2": [0.08, -0.08]}, "with_spin_orbit": {"sizes_of_spin_moments_μB": {"Pu": 4.06}}, "without_it_on_the_same_k_points": {"sizes_of_spin_moments_μB": {"Pu": 4.3}}, "list_of_orders": [{"order": "spins opposed in none of the Pu–Pu pairs at 3.98 Å, none at 7.14 Å and all at 7.64 Å", "energy_meV_per_magnetic_atom": -1.1}, {"order": "spins opposed in none of the Pu–Pu pairs at 3.98 Å, half at 7.14 Å and all at 7.64 Å", "energy_meV_per_magnetic_atom": -1.0}, {"order": "spins opposed in none of the Pu–Pu pairs at 3.98 Å, half at 7.14 Å and none at 7.64 Å", "energy_meV_per_magnetic_atom": -0.4}, {"order": "spins opposed in none of the Pu–Pu pairs at 3.98 Å, all at 7.14 Å and half at 7.64 Å", "energy_meV_per_magnetic_atom": -0.1}, {"order": "parallel spins", "energy_meV_per_magnetic_atom": 0}, {"order": "the ground state's order (spins opposed in all of the Pu–Pu pairs at 3.98 Å, all at 7.14 Å and none at 7.64 Å)", "energy_meV_per_magnetic_atom": 28}]}, "ground_state": {"method": "r²SCAN+rVV10", "program": "dft", "energy_above_hull_meV_per_atom": 44}, "notes_on_the_results": {"notes": ["By their coarse meshes of k-points, the list's energies can be several meV off.", "Spins are opposed in all of the Pu–Pu pairs at 4.05 Å. The spins form alternating (110) layers, 3.5 Å apart.", "This is the lowest state found from 12 collinear starts. The list's distances and energies, per Pu, are from rougher runs with fewer k-points, on the structure relaxed from parallel spins. With the two compared states relaxed and with the full k-points, this state lies 17.4 meV per Pu below parallel spins. The order that is lowest in the list ends 16.3 meV per Pu above this one. The list leaves out further states, from +0.6 up.", "This order ends lower than in the list, after a relaxation that strains the crystal by up to 1.7% and shifts atoms by up to 0.06 Å.", "Spin–orbit coupling takes the ground state's density of states at the Fermi level from 0.23 to 0.28 per eV per atom."]}}